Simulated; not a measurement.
{"formula": "Y3Ni6Si2", "space_group": "Im-3m", "property": "electric field gradients and quadrupole couplings", "method": {"name": "r²SCAN", "program": "our DFT code", "known_error": "In our tests on 74 crystals, 83 quadrupole couplings of various elements lay typically 10% from the measured ones, and within 25% four times in five, though small ones can be far off."}, "notes": ["The gradients are for atoms at rest. Vzz is the tensor's principal value of largest size. A coupling is the size of eQVzz/h, for the isotope's tabulated quadrupole moment Q (Stone, IAEA, INDC(NDS)-0833, 2021).", "The gradient at Ni is less sure than the known error says. In our repeats of gradients over 0.3 × 10²¹ V/m² that passed our other checks, our DFT code's and VASP's sizes differed by over a quarter at 17 of 48 sites of Ni and 12 of 44 of Ir, against 4% of all others."], "caution": "Some of these results are doubtful; see the notes after them.", "structure": {"cell": {"a": 8.73}, "sites": [["Y", "12e", 0.2877, 0, 0], ["Ni", "24h", 0, 0.3293, 0.3293], ["Si", "8c", 0.25, 0.25, 0.25]], "relaxed_in": "r²SCAN", "starting_structure": "a calculated one from the Materials Project"}, "values": {"sites": {"Y": {"Vzz_1e21_V_per_m2": 6.2, "asymmetry": 0.0}, "Ni": {"Vzz_1e21_V_per_m2": 1.82, "asymmetry": 0.26, "Vzz_axis": "along ⟨100⟩", "isotope": "61Ni", "quadrupole_coupling_size_MHz": 7.13, "highest_NQR_line_MHz": 3.6}, "Si": {"Vzz_1e21_V_per_m2": -0.48, "asymmetry": 0.0}}}, "ground_state": {"method": "r²SCAN", "program": "our DFT code", "energy_above_hull_meV_per_atom": 0, "magnetic_order": "none"}, "notes_on_the_results": {"notes": ["By Löwdin's projections, Ni's d orbitals hold 8.87 electrons, and dxy + dx²−y² − (dxz + dyz)/2 − dz² is +0.12, with z along the axis of Vzz. These counts move charge from anions to cations, so they compare only between sites with like neighbours, and to about 0.03 electron. A positive imbalance makes Vzz more positive, but uneven p orbitals, which aren't counted, often outweigh it.", "At Y and Si, a coarser mesh of k-points may change the gradient by up to a quarter, or by 0.04 × 10²¹ V/m² where it is small."]}, "run_times": {"this_property": ["Our DFT code, r²SCAN single point with electric field gradients (22 atoms, 9×9×9 k-mesh): 19 s on 16 vCPUs (Intel Xeon).", "Our DFT code, r²SCAN single point with electric field gradients (22 atoms, 7×7×7 k-mesh): 27 s on 4 vCPUs (Intel Xeon).", "Our DFT code, r²SCAN single point (22 atoms, 7×7×7 k-mesh): 68 s on 4 vCPUs (Intel Xeon).", "Together these used 11 vCPU-minutes."]}}